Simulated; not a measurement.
{"title": "Diffusion of Ge through NiAl, by Ni vacancies", "series": ["Ge in intermetallic compounds, on a host atom's site", "Guests in NiAl, on the Ni site"], "method": "Plane-wave PAW DFT in our DFT code, in a neutral periodic cell of the ideal crystal, of fixed size, at 0 K, with no zero-point energy or spin–orbit coupling. The learned potential PET-OMat-S 1.0 proposed starting structures, and gives none of the values. r²SCAN relaxed them with quicker settings: a 2×2×2 k-mesh, a smearing of 0.2 eV, coarser grids, larger cores for a host's late metals, and plane waves that fade out around 390 eV. r²SCAN's energies are single points at those structures, on a 6×6×6 mesh (interpolated from a coarser one) with that cutoff at 510 eV and a search for lower electronic and magnetic states, and are extrapolated from a smearing of 0.1 eV to none. PBEsol, RPBE and optB86b-vdW gave single points on the coarse mesh, with spin only where r²SCAN has moments and with those structures stretched to each one's own lattice, and take r²SCAN's correction for the mesh.", "search": "The potential found 6 forms and tried 59 paths between them. r²SCAN then made 7 relaxations, screened the saddles that could matter by single points, and made 10 climbing-image elastic bands, from bent starts. No saddle's vibrations were calculated. The search allows one vacancy, within 5.2 Å of the guest, and at most one host atom on a wrong site, so it leaves out clusters of vacancies. This is diffusion through the perfect lattice, while in a real film grain boundaries are often much faster.", "definitions": "The migration barrier is the highest saddle of the lowest path found on which the guest can travel without end, over the defect's lowest form. The pair has to travel as a whole, so the vacancy must also get round the guest, or leave it and come back. A binding energy is positive where the two attract. The activation energies are the highest saddle over the lone guest on its site, with and without the cost of making the vacancy, and hold at low temperature while few guests are paired. But where a vacancy costs less than the binding energy, most guests on these sites are paired in equilibrium, so the one with equilibrium vacancies counts from the pair, and equals the migration barrier. Clusters aren't allowed for. A guest that prefers another sort of site has to pay that difference too. A removed host atom goes to a reservoir at either of two limits. Each is where the host meets that pure element (face-centred cubic Ni; face-centred cubic Al) or, if that comes first, where the other element's vacancies cost nothing. Each method has its own limits, which are named as in r²SCAN. These are outer bounds, which ignore antisites, the host's other compounds and any that the guest would form. A relaxation volume is by how much the defect would swell a free crystal, and directions are on the conventional cell's three axes.", "known_errors": "Against measurements, the main method's activation energies with equilibrium vacancies, taken at a pure element's chemical potential or midway between the two and not at these records' narrower limits, were 51% off on average (2.25 eV, and at worst 101% too high, for Mo in MoSi₂) for 10 cases in TiC, ZrC, NbC, NiAl, MoSi₂, TiSi₂, CoSi₂ and TiN, and 9 were too high. That misses our mark for the values. The other functionals erred alike. The cell's size and the search's limits explain a part. The rest, which wasn't tested, is probably that real samples are off stoichiometry, and diffuse by clusters of defects or along boundaries. So diffusion in a real film may be many decades faster. The barrier wasn't checked apart from the other terms. In tests, a final mesh 1.6 times as dense moved 9 barriers by 0.01 eV on average (0.4% of their size, and 0.03 eV at most), and 21 vacancies' formation energies by 0.03 eV on average (1.4% of their size, and 0.13 eV at most). Cells of twice the size moved 14 barriers by 0.09 eV on average (3.0% of their size, and 0.39 eV at most), and 12 vacancies' formation energies by 0.07 eV on average (2.3% of their size, and 0.29 eV at most). VASP in our DFT code's place moved 7 barriers by 0.01 eV on average (0.3% of their size, and 0.02 eV at most), and 4 vacancies' formation energies by 0.01 eV on average (0.3% of their size, and 0.02 eV at most). The search can miss a lower path or form. Of 53 routes that a test searched again, twice as hard and with other potentials, 4 ended with a saddle or a resting form over 0.1 eV lower, and 2 with one that much higher, by up to 23% of the barrier. Binding energies are less sure in proportion. The denser mesh moved 7 of them by 0.03 eV on average (9% of their size, and 0.06 eV at most), and the larger cells moved 10 by 0.04 eV (10%, and 0.14 eV at most).", "doubts": ["Some of these results are doubtful; see the notes after them."], "host": {"name": "NiAl", "structure": "CsCl type", "space_group": "Pm-3m (221)", "r²SCAN lattice constants, Å": [2.864, 2.864, 2.864], "r²SCAN bulk modulus, GPa": 176, "supercell": "108 sites, at least 12.15 Å from their images", "formation energy, eV per atom": {"r²SCAN": -0.67, "PBEsol": -0.67, "RPBE": -0.64, "optB86b-vdW": -0.66}, "r²SCAN mean Bader charges, e": {"Ni": -1.94, "Al": 1.94}, "r²SCAN chemical potentials, in eV from the pure elements'": {"Ni-rich": {"Ni": 0.0, "Al": -1.35}, "Al-rich (where Ni vacancies cost nothing)": {"Ni": -1.06, "Al": -0.29}}}, "values": {"migration barrier, eV": {"r²SCAN": 2.7, "PBEsol": 2.62, "RPBE": 2.42, "optB86b-vdW": 2.53}, "vacancy's formation energy, eV": {"against pure Ni": {"r²SCAN": 1.06, "PBEsol": 1.12, "RPBE": 1.04, "optB86b-vdW": 1.06}, "Ni-rich": {"r²SCAN": 1.06, "PBEsol": 1.12, "RPBE": 1.04, "optB86b-vdW": 1.06}, "Al-rich (where Ni vacancies cost nothing)": {"r²SCAN": 0.0, "PBEsol": 0.0, "RPBE": 0.0, "optB86b-vdW": 0.0}}, "activation energy with equilibrium vacancies, eV": {"Ni-rich": {"r²SCAN": 3.64, "PBEsol": 3.62, "RPBE": 3.34, "optB86b-vdW": 3.47}, "Al-rich (where Ni vacancies cost nothing)": {"r²SCAN": 2.7, "PBEsol": 2.62, "RPBE": 2.42, "optB86b-vdW": 2.53}}, "binding energy of the lowest pair, eV": {"r²SCAN": 0.12, "PBEsol": 0.12, "RPBE": 0.12, "optB86b-vdW": 0.12}, "activation energy at a fixed concentration of vacancies, eV": {"r²SCAN": 2.58, "PBEsol": 2.5, "RPBE": 2.3, "optB86b-vdW": 2.41}, "r²SCAN binding energy of a pair 4.96 Å apart, eV": 0.12, "the path's highest hop that moves the guest": {"in which": "an atom of Al moves 2.53 Å and the guest moves 2.42 Å", "its top over the lowest pair, eV": {"r²SCAN": 1.94, "PBEsol": 1.91, "RPBE": 1.7, "optB86b-vdW": 1.81}}, "directions": "That barrier is for travel in all three dimensions.", "agreement": "r²SCAN, PBEsol, RPBE and optB86b-vdW put the migration barrier from 2.42 to 2.70 eV, a spread of 10% of r²SCAN's value."}, "rates": {"about": "Each is log₁₀ of a rate in s⁻¹, as ν exp(−E/kT) with that functional's energy. ν is 5 THz, the frequency in a sine-shaped well of the limiting hop's r²SCAN height, length and mass. That leaves out the entropy and the number of equivalent hops, which can add two or more decades, and an error of 0.1 eV is 0.75 decades at 400 °C.", "one pair's passages over the highest saddle": {"100 °C": {"r²SCAN": -23.8, "PBEsol": -22.7, "RPBE": -19.9, "optB86b-vdW": -21.5}, "400 °C": {"r²SCAN": -7.5, "PBEsol": -6.9, "RPBE": -5.4, "optB86b-vdW": -6.3}, "800 °C": {"r²SCAN": 0.0, "PBEsol": 0.4, "RPBE": 1.4, "optB86b-vdW": 0.8}}}, "the lowest form, in r²SCAN": {"form": "The guest is on a site of Ni, 0.12 Å from its centre. Empty site: Ni (4.8 Å from the guest).", "guest's nearest atoms' distances, Å": {"Al": [2.56, 2.56, 2.56, 2.62, 2.62, 2.62, 2.64, 2.66], "Ni": [2.75, 2.75, 2.75, 2.95, 2.96, 2.96]}, "guest's Bader charge, e": -1.58, "guest's Bader volume, Å³": 20.4, "guest's moment, μB": 0.0, "relaxation volume, Å³": 4.3, "atoms around the guest (x y z from it, Å)": "Al -1.42 1.42 -1.59; Al -1.42 -1.59 1.42; Al 1.59 1.42 1.42; Al 1.56 1.41 -1.56; Al -1.41 -1.56 -1.56; Al 1.56 -1.56 1.41; Al -1.52 1.52 1.52; Al 1.54 -1.54 -1.53; Ni -2.75 -0.05 -0.05; Ni 0.05 -0.05 2.75; Ni 0.05 2.75 -0.05; Ni 0.07 -0.07 -2.95; Ni 0.07 -2.96 -0.06; Ni 2.96 -0.07 -0.06"}, "the highest saddle, in r²SCAN": {"on a hop in which": "an atom of Ni moves 2.9 Å", "that atom's nearest atoms' distances, Å": {"Ge": [2.14], "Al": [2.24, 2.31, 2.44, 2.78], "Ni": [2.76]}, "guest's nearest atoms' distances, Å": {"Ni": [2.14, 2.26, 2.29, 2.38, 2.44, 2.51], "Al": [2.54, 2.61, 2.71, 2.78]}, "guest's Bader charge, e": -0.62, "guest's Bader volume, Å³": 15.2, "guest's moment, μB": 0.0, "relaxation volume, Å³": 12.1, "atoms around the guest (x y z from it, Å)": "Ni -0.06 -1.68 -1.33; Ni 1.52 1.09 1.27; Ni -1.68 0.98 1.21; Ni 1.30 0.95 -1.76; Ni -1.47 0.93 -1.72; Ni 1.18 -1.92 1.12; Al -0.09 2.52 -0.27; Al -1.41 -1.91 1.09; Al -0.03 -0.36 2.69; Al 2.72 -0.51 -0.31; Al -3.00 -0.45 -0.39; Al -0.11 -0.48 -3.31"}, "path": {"about": "Energies here are r²SCAN's with the quicker settings, over form A, which is the lowest with the final ones. These hops can be repeated without end, and each round advances the guest by 2.86 Å along [0 1 0] on average.", "forms": {"A": {"energy, eV": 0.0, "form": "The guest is on a site of Ni, 0.12 Å from its centre. Empty site: Ni (4.8 Å from the guest)."}, "B": {"energy, eV": 0.12, "form": "The guest is on a site of Ni, 0.01 Å from its centre. Empty site: Ni (2.9 Å from the guest)."}, "C": {"energy, eV": 0.43, "form": "The guest is on a site of Al, 0.12 Å from its centre. Empty or shared site: Ni (2.4 Å from the guest). An atom of Al (2.6 Å from the guest) stands on a site of Ni."}, "D": {"energy, eV": 0.17, "form": "The guest is on a site of Al, 0.22 Å from its centre. Empty or shared site: Ni (2.3 Å from the guest). An atom of Al (2.6 Å from the guest) stands on a site of Ni."}}, "hops": [{"from": "B", "to": "C", "in which": "an atom of Al moves 2.53 Å and the guest moves 2.42 Å", "top, eV": 1.94}, {"from": "C", "to": "D", "in which": "an atom of Ni moves 2.9 Å", "top, eV": 2.72}, {"from": "D", "to": "D", "in which": "an atom of Al moves 2.36 Å and an atom of Al moves 2.36 Å", "top, eV": 1.52}, {"from": "D", "to": "C", "in which": "an atom of Ni moves 2.9 Å", "top, eV": 2.72}, {"from": "C", "to": "B", "in which": "an atom of Al moves 2.53 Å and the guest moves 2.42 Å", "top, eV": 1.94}]}, "notes_on_the_results": {"doubts": ["A host atom's hop limits the path, and atoms can take wrong sites well under its top. Cycles with two host atoms on wrong sites weren't tried, so the barrier is an upper bound."]}, "run_times": ["r²SCAN relaxation of the perfect supercell, in our DFT code (108 atoms): 32 s on 16 vCPUs (AMD EPYC).", "r²SCAN single points at the full cutoff, on the fine mesh with a search for lower electronic states, and on the coarse mesh, in our DFT code, 7 runs (107 to 108 atoms): 944 to 2,549 s each on 16 vCPUs (AMD EPYC, Intel Xeon).", "single points in PBEsol, RPBE, optB86b-vdW, in our DFT code, 4 runs (107 to 108 atoms): 82 to 608 s each on 8 vCPUs (AMD EPYC, Intel Xeon).", "relaxations of a reference crystal or molecule in each functional, in our DFT code, 8 runs (1 to 8 atoms): 6 to 23 s each on 8 vCPUs (AMD EPYC, Intel Xeon).", "a search for forms and paths with the learned potential PET-OMat-S 1.0, which only proposes structures (107 atoms): 409 s on 8 vCPUs (Intel Xeon).", "a stretch of the search for the lowest path, which is many r²SCAN relaxations and elastic bands, in our DFT code, 2 runs (107 atoms): 1,668 to 3,252 s each on 16 vCPUs (Intel Xeon).", "a search for single sites' forms with the learned potential PET-OMat-S 1.0, which only proposes structures, 2 runs (107 to 108 atoms): 35 to 409 s each on 4 vCPUs (AMD EPYC, Intel Xeon).", "r²SCAN relaxations of one site, in our DFT code, 2 runs (107 to 108 atoms): 25 to 26 s each on 8 vCPUs (AMD EPYC)."]}